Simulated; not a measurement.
{"formula": "Pd5Au2Sn", "space_group": "I4/mmm", "property": "optical response and colour of a metal", "method": {"name": "r²SCAN", "program": "dft", "known_error": "In our tests on 21 metals, its reflectance near 633 nm missed the measured one by 4 percentage points in the median, but by 19 to 28 in copper, TiN and AuAl₂, and in an earlier test by 38 in VN."}, "notes": ["The spectrum is that of independent particles, without local fields or spin–orbit coupling. The free electrons' damping isn't calculated, but taken as 0.1 eV. The transitions between bands are smeared by 0.1 eV, and their lifetimes, which would smooth peaks and dips, are left out.", "A reflectance is a flat surface's at normal incidence, and the colour is that of its mirror reflection in daylight. They and ε are means over polarisations. The film is free-standing and has that mean ε, and the sunlight is AM1.5G. The sphere is far smaller than the wavelength, and a value for a range is a mean over photon energy.", "r²SCAN puts the filled d bands of Au too high, so any transitions from them begin too low, in a true metal by some tenths of an eV.", "The lowest plasmon is taken as the first energy at which ε₁ rises through zero with an ε₂ under 2, or under 5 if that zero is sharp."], "values": {"unscreened_plasma_energy_of_free_electrons_eV": 3.43, "least_unscreened_plasma_energy_over_polarisations_eV": 3.3, "polarisation_of_plasmon_and_onset": "none, as they are those of the mean ε", "lowest_plasmon_eV": null, "interband_onset_eV": null, "reflectance_percent": {"450 nm": 57, "550 nm": 63, "633 nm": 67, "650 nm": 67}, "permittivity_at_633_nm": {"ε1": -11, "ε2": 20}, "interband_ε2": {"0.5 eV": 100, "0.75 eV": 97, "1 eV": 67, "1.25 eV": 39, "1.5 eV": 31, "2 eV": 19, "3 eV": 10, "5 eV": 5.4}, "plasmonic_quality_−ε1/ε2_at_633_nm": 0.55, "colour_CIELAB": {"L*": 83, "a*": 1, "b*": 5, "C*": 5}, "sunlight_absorbed_by_an_opaque_piece_percent": 33, "daylight_through_a_10_nm_film_percent": 24, "width_of_hyperbolic_range_eV": 0.0, "absorption_of_a_small_sphere_in_water_um2_per_um3": {"400 to 700 nm": 18, "700 to 1350 nm": 3.6}, "mean_interband_ε2_from_800_to_2500_nm": 67}, "structure": {"cell": {"a": 4.124, "c": 15.127}, "sites": [["Pd", "2a", 0, 0, 0], ["Pd", "8g", 0, 0.5, 0.1221], ["Au", "4e", 0, 0, 0.2487], ["Sn", "2b", 0, 0, 0.5]], "relaxed_in": "r²SCAN", "starting_structure": "a calculated one from the Alexandria database"}, "ground_state": {"method": "r²SCAN", "program": "dft", "energy_above_hull_meV_per_atom": 0, "magnetic_order": "none"}, "notes_on_the_results": {"notes": ["The free electrons' plasma energy is 3.43 eV (3.5 across c and 3.3 along c). The mean ε₁ first rises through zero at 0.31 eV, but with an ε₂ of 96 that is too damped to count as a plasmon. The mean ε has no plasmon up to 24 eV.", "Up to 8 eV, the mean ε₂ of the transitions between bands has a local peak of 106 at 0.6 eV. It is already over 1 at 0.3 eV, the lowest energy that is looked at, so no onset is given.", "At 633 nm, depending on the polarisation, it reflects 65% across c and 70% along c, a contrast of 5 points.", "The absorption of a small sphere of it in water has no strong, clear peak between 0.5 and 5 eV, but rises to 75 μm² per μm³ by 5 eV. The sphere's plasmon needs ε₁ near −3.5 and a small ε₂.", "From 7.04 eV to 7.78 eV, ε₁ is negative for one polarisation and positive for another, and that is the widest of several such stretches. But to count as hyperbolic it has to be larger in size than ε₂ in both, and no such range is 0.05 eV wide. Within that stretch it comes nearest at 7.48 eV, where ε is 0.28 + 3.8i across c and −0.27 + 3.7i along c."]}, "run_times": {"this_property": ["r²SCAN single point with independent-particle optics (8 atoms, 512 k-points, 137 bands, k·p interpolation between the k-points): 2.2 min on 4 vCPUs (AMD EPYC)."]}}